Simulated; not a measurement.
{"formula": "CdGa2Se4", "space_group": "I-4", "property": "effective masses", "method": {"name": "r²SCAN+rVV10 without spin–orbit coupling or phonons, as the bare bands' conductivity masses, averaged over each edge's carriers at 300 K", "program": "The DFT code and BoltzTraP2 26.3.1", "known_error": "In our tests against HSE06 with spin–orbit coupling, r²SCAN's mean masses were 8% off for the electrons of 12 semiconductors and 13% off for the holes of nine, which were mostly too light."}, "notes": ["A carrier's mass is the harmonic mean over directions.", "The distance to the next band is the least at one k-point, among the states within 0.1 eV of the edge.", "Spin–orbit coupling splits a degenerate valence top, and can make the holes' density-of-states mass lighter.", "The remaining notes are on the crystal's structure and ground state.", "The gap in r²SCAN+rVV10 is typically 20 to 30% too narrow, by our tests."], "caution": "The crystal's structure or ground state is in some doubt; see the notes after the results.", "values": {"electron_mass_mₑ": 0.18, "electron_masses_by_direction_mₑ": {"in the ab plane": 0.16, "along c": 0.23}, "electron_density_of_states_mass_mₑ": 0.17, "effective_density_of_conduction_states_at_300_K_per_cm3": 1.8e+18, "conduction_bottom_at": "Γ", "distance_to_the_next_conduction_band_eV": 1.31, "hole_mass_mₑ": 0.94, "hole_masses_by_direction_mₑ": {"in the ab plane": 0.98, "along c": 0.88}, "hole_density_of_states_mass_mₑ": 1.9, "effective_density_of_valence_states_at_300_K_per_cm3": 6.7e+19, "valence_top_at": "Γ", "distance_to_the_next_valence_band_eV": 0.0}, "measured": ["Measured: electron mass 0.14 m_e (single crystal, 13 K, analysis of measured exciton spectra)."], "structure": {"cell": {"a": 5.764, "c": 10.745}, "sites": [["Cd", "2a", 0, 0, 0], ["Ga", "2b", 0, 0, 0.5], ["Ga", "2c", 0, 0.5, 0.25], ["Se", "8g", 0.2399, 0.2251, 0.3611]], "relaxed_in": "r²SCAN+rVV10", "starting_structure": "a measured one from the Crystallography Open Database"}, "ground_state": {"method": "r²SCAN+rVV10", "program": "dft", "energy_above_hull_meV_per_atom": 0, "magnetic_order": "none"}, "notes_on_the_results": {"notes": ["Two bands meet at the valence top.", "The remaining notes are on the crystal's structure and ground state.", "Only estimates put some other structures of this formula higher, so one may still be lower. They rest partly on a stored DFT result in the DFT code's r²SCAN+D4, shifted by a fit to the scale of the DFT code's r²SCAN+rVV10, and partly on a structure that a learned potential relaxed, and DFT didn't."]}, "run_times": {"this_property": ["r²SCAN+rVV10 single point with band energies (7 atoms, 4×4×4 k-mesh, bands at 48 k-points): 8 s on 4 vCPUs (AMD EPYC).", "r²SCAN+rVV10 single point with band energies, 5 runs (7 atoms, 4×4×4 k-mesh): from 12 s (bands at 260 k-points) to 17 s (bands at 276 k-points) on 16 vCPUs (AMD EPYC), summing to 68 s.", "BoltzTraP2, band interpolation and Boltzmann transport (7 atoms, 4 bands, 784 irreducible k-points): 26 s on 4 vCPUs (AMD EPYC).", "Together these used 20 vCPU-minutes."]}}